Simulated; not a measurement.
{"formula": "Ca2CuFeO3S", "space_group": "P4/nmm", "property": "relaxed structure and formation energy", "method": {"name": "r²SCAN", "program": "dft", "known_error": "On oxides and halides in our tests, it missed measured formation enthalpies by 0.07 eV per atom and volumes by 1% on average. Its competing phases and elements may have used any of our builds. Put on one zero, their energies agreed within 0.13 meV per atom in nine of ten, but about one magnetic run in fifty ended in another state."}, "notes": ["A learned potential took the relaxation's first steps, and DFT finished it. No distortion of lower symmetry was looked for, except any that an order of spins or orbitals brings, so the crystal may be unstable against one.", "The hull is built from a list of measured and predicted phases of these elements, in the same method. Most of those were relaxed by a learned potential and then loosely by DFT, which in a few left the potential's cell as it was.", "In our tests the cohesive energies of 22 transition metals missed by 0.4 eV per atom on average, and a compound carries its elements' errors in proportion.", "A label such as Ca1 counts that element's sites, in the structure's order.", "Our list of phases has no other structure of this formula, so none was compared.", "Its gap is called direct or indirect in the zone of the magnetic cell, which is twice as large as the crystal's primitive cell and folds its bands.", "r²SCAN can choose the wrong magnetic order, or give one to a crystal that really has none."], "caution": "Some of these results are doubtful; see the notes after them.", "structure": {"origin_choice": 2, "cell": {"a": 3.8, "c": 14.951}, "sites": [["Ca", "2c", 0.25, 0.25, 0.1894], ["Ca", "2c", 0.25, 0.25, 0.4137], ["Cu", "2a", 0.75, 0.25, 0], ["Fe", "2c", 0.25, 0.25, 0.6893], ["O", "2c", 0.25, 0.25, 0.5629], ["O", "4f", 0.75, 0.25, 0.2877], ["S", "2c", 0.25, 0.25, 0.9027]], "relaxed_in": "r²SCAN", "before_relaxation": {"source": "a calculated one from the Materials Project", "space_group": "P4/nmm", "origin_choice": 2, "cell": {"a": 3.876, "c": 14.907}, "sites": [["Ca", "2c", 0.25, 0.25, 0.1882], ["Ca", "2c", 0.25, 0.25, 0.4138], ["Cu", "2a", 0.75, 0.25, 0], ["Fe", "2c", 0.25, 0.25, 0.692], ["O", "2c", 0.25, 0.25, 0.5635], ["O", "4f", 0.75, 0.25, 0.2859], ["S", "2c", 0.25, 0.25, 0.9035]]}}, "values": {"formation_energy_eV_per_atom": -2.11, "energy_above_hull_meV_per_atom": 15, "cohesive_energy_eV_per_atom": 5.14, "band_gap_eV": 1.07, "gap_is_direct": true, "least_direct_gap_eV": 1.07, "density_g_per_cm3": 4.3, "volume_Å3_per_atom": 13.5, "magnetic_order": "antiferromagnetic", "kind_of_order_is_decided_in_this_method": true, "net_moment_μB_per_formula_unit": 0.0, "dimensions_of_bonding": 3, "is_polar": false, "nearest_neighbours_Å": {"Fe–O": 1.89, "Ca–O": 2.23, "Cu–S": 2.39}, "neighbours": {"Ca1": "4 O at 2.40 Å and 4 S at 3.02 Å", "Ca2": "9 O (1 at 2.23, 4 at 2.68 and 4 at 2.71 Å)", "Cu": "4 S at 2.39 Å and 4 Cu at 2.69 Å [CuS₄ tetrahedron, angles 105 to 112°]", "Fe": "5 O (1 at 1.89 and 4 at 1.93 Å), 4 Ca at 3.10 Å and 1 S at 3.19 Å [FeO₅ square pyramid]", "O1": "1 Fe at 1.89 Å and 5 Ca (1 at 2.23 and 4 at 2.71 Å)", "O2": "2 Fe at 1.93 Å (160° apart) and 4 Ca (2 at 2.40 and 2 at 2.68 Å)", "S": "4 Cu at 2.39 Å, 4 Ca at 3.02 Å and 1 Fe at 3.19 Å"}, "shortest_distances_of_other_pairs_Å": {"Ca–Ca": 3.35, "Ca–Cu": 3.41, "Fe–Fe": 3.8}, "lowest_mixture_of_other_formulas": [{"formula": "Ca2Fe2O5", "space_group": "Pnma", "share_of_atoms": 0.562, "formation_energy_eV_per_atom": -2.422, "structure_is_from": "the Materials Project"}, {"formula": "CaS", "space_group": "Fm-3m", "share_of_atoms": 0.219, "formation_energy_eV_per_atom": -2.461, "structure_is_from": "the Materials Project"}, {"formula": "Cu", "share_of_atoms": 0.125}, {"formula": "CaSO4", "space_group": "Cmcm", "share_of_atoms": 0.094, "formation_energy_eV_per_atom": -2.392, "structure_is_from": "the Materials Project"}], "energy_above_that_mixture_meV_per_atom": 15}, "measured": ["The measured magnetic order is antiferromagnetic (quoted by Luan et al., Advanced Science, 2025).", "A real order can be non-collinear, or repeat over a longer distance than any of the few arrangements that are calculated."], "notes_on_the_results": {"notes": ["Through its 4 O and 4 S, Ca1 shares faces with 5 Ca and 4 Fe, edges with 4 Cu, and corners with 8 Ca and 8 Cu. Through its 9 O, Ca2 shares faces with 5 Ca and 4 Fe, edges with 4 Ca, and corners with 8 Ca and 1 Fe. Through its 4 S, Cu shares edges with 4 Ca and 4 Cu, and corners with 8 Ca, 4 Cu (Cu–S–Cu 105°) and 4 Fe. Through its 5 O and 1 S, Fe shares faces with 8 Ca, and corners with 1 Ca, 4 Cu and 4 Fe (Fe–O–Fe 160°).", "The formation energy is relative to fcc Ca, fcc Cu, ferromagnetic bcc Fe, O₂ molecules and orthorhombic S₈.", "The relaxed crystal is itself among the listed phases, one from the Materials Project, and the Materials Project or the COD lists a sample in its space group.", "Without a U, the gap in r²SCAN of a compound with moments on an open d shell can be several times too narrow."]}, "run_times": {"relaxation_and_ground_state": ["r²SCAN single point, 4 runs (16 atoms): from 12 s (200 k-points, light settings) to 33 s (200 k-points, spin-polarised, light settings) on 4 vCPUs (AMD EPYC), summing to 87 s.", "r²SCAN single point, 7 runs (spin-polarised): from 12 s (16 atoms, 256 k-points, light settings) to 45 s (32 atoms, 128 k-points, light settings) on 16 vCPUs (AMD EPYC), summing to 2.9 min.", "r²SCAN relaxation, 2 runs (spin-polarised): 21 s (16 atoms, 196 k-points, 6 steps) and 26 s (32 atoms, 32 k-points, 5 steps) on 16 vCPUs (AMD EPYC).", "r²SCAN single point with band energies, 2 runs (32 atoms, 100 k-points, spin-polarised): 37 s (bands at 9 k-points) and 45 s (bands at 38 k-points) on 16 vCPUs (AMD EPYC).", "Together these used 87 vCPU-minutes."]}}